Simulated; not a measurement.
{"formula": "NiSiO3", "space_group": "C2/c", "property": "surface energy and band edges", "of": {"face": "(1 0 0)", "terminations": ["half a plane of Ni, with 2 O at 1.11 Å beneath it as cut", "half a plane of Ni, with 2 O at 1.11 Å beneath it as cut"]}, "method": {"name": "r²SCAN+U (U = 2.4 eV on Ni) on a slab, with HSE06 for the band edges that are marked so", "program": "dft", "known_error": "Magnets with a gap are untested, and on ten faces of other crystals ionisation energies were on average 0.8 eV too low in r²SCAN and 0.4 eV off in HSE06, and up to 1.7 and 1.1 too low. No slab in those tests had a U."}, "notes": ["The slab was started in the crystal's magnetic order, and no other was tried at the face.", "The band edges are the crystal's own, and leave out the face's states in the gap, which either side may hold.", "The moments are sizes, for each element's outermost atoms, however deep those lie. Each is within a sphere whose radius is about 0.4 of its atom's shortest bond, so a change in that bond at the face changes the value by that alone.", "The cut leaves half of one plane on each side, and a face that ends in a whole plane can have very different values.", "The cut breaks 25.8 Ni–O (2.02 to 2.39 Å) bonds per nm², for the two new faces together.", "The slab's two sides end in the same planes, but their atoms may lie differently, so its energy and stress are their means, and any pair of numbers has one for each.", "With a U, the d or f electrons at a face may have several states, and no other was sought.", "The slab is bare and stoichiometric. A learned potential (PET-OMat) chose its cut and starting positions, from which r²SCAN+U relaxed it, with its middle held. A reconstruction may have been missed.", "The remaining notes are on the crystal's structure and ground state.", "In our tests on oxides of divalent Mn or Ni, the gap in r²SCAN with a U was mostly too narrow, by up to 1.8 eV.", "r²SCAN+U can choose the wrong magnetic order, or give one to a crystal that really has none."], "caution": "Some of these results are doubtful; see the notes after them.", "values": {"mean_surface_energy_J_per_m2": 1.28, "ionisation_energy_eV": [5.7, 5.48], "electron_affinity_eV": [2.06, 1.84], "ionisation_energy_hse06_eV": [6.36, 6.12], "electron_affinity_hse06_eV": [1.48, 1.24], "empty_surface_states_below_conduction_bottom_eV": 1.36, "mean_tensile_surface_stress_averaged_over_directions_N_per_m": -0.4, "outer_atoms_move_out_from_slab_middle_A": [{"Ni": -0.78}, {"Ni": -0.65}], "moment_within_spheres_of_topmost_atoms_μB": [{"Ni": 1.55}, {"Ni": 1.55}], "their_moment_within_spheres_in_the_crystal_μB": [{"Ni": 1.69}, {"Ni": 1.73}]}, "structure": {"cell": {"a": 10.001, "b": 8.779, "c": 5.296, "beta": 112.58}, "sites": [["Ni", "4e", 0, 0.0949, 0.25], ["Ni", "4e", 0, 0.7449, 0.25], ["Si", "8f", 0.2063, 0.4099, 0.2017], ["O", "8f", 0.1177, 0.0913, 0.6648], ["O", "8f", 0.123, 0.2506, 0.1537], ["O", "8f", 0.1512, 0.475, 0.8856]], "relaxed_in": "r²SCAN+U (U = 2.4 eV on Ni)", "starting_structure": "a calculated one from the Open Quantum Materials Database", "slab": {"atoms": 120, "thickness_A": 27.7, "surface_cell": {"a": 5.3, "b": 8.78, "gamma": 90.0}}}, "ground_state": {"method": "r²SCAN+U", "program": "dft", "energy_above_hull_meV_per_atom": 22, "magnetic_order": "antiferromagnetic"}, "notes_on_the_results": {"notes": ["Relaxing moves Ni atoms by up to 1.5 Å, so the values are of a face that has rearranged, and may no longer end as it was cut.", "The surface stress isn't converged with thickness: a thinner slab gives -0.6 N/m."]}, "run_times": {"this_property": ["The learned potential PET-OMat, first guess at the structure, which DFT may not use (40 atoms): 14 s on 4 vCPUs (AMD EPYC).", "The learned potential PET-OMat, screening and relaxations of candidate slabs, 5 runs: from 8 s (at most 96 atoms) to 27 min (at most 200 atoms, 9 faces) on 16 vCPUs, summing to 43 min.", "r²SCAN+U relaxation in a fixed cell, 6 runs (spin-polarised, cell with vacuum): from 1.7 min (80 atoms, 8 k-points, 6 steps) to 8.1 min (200 atoms, 4 k-points, 13 steps) on 16 vCPUs (AMD EPYC), summing to 22 min.", "r²SCAN+U single point, 14 runs (spin-polarised): from 14 s (40 atoms, 30 k-points) to 13 min (120 atoms, 77 k-points, cell with vacuum) on 16 vCPUs (AMD EPYC), summing to 34 min.", "r²SCAN+U single point with band energies, 5 runs (spin-polarised): from 11 s (40 atoms, 16 k-points, bands at 1 k-point) to 9.2 min (200 atoms, 6 k-points, bands at 17 k-points, cell with vacuum) on 16 vCPUs (AMD EPYC), summing to 20 min.", "HSE06 single point with band energies (40 atoms, 16 k-points, bands at 4 k-points, spin-polarised): 79 s on 16 vCPUs (AMD EPYC).", "HSE06 single point, 2 runs (80 atoms, spin-polarised, cell with vacuum): 4.3 min (3 k-points) and 5.8 min (6 k-points) on 16 vCPUs (AMD EPYC).", "Together these used 35 vCPU-hours.", "These runs were for 3 cuts of its faces together."]}}